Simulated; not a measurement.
{"formula": "HgPt2Se3", "space_group": "P-3m1", "property": "relaxed structure and formation energy", "method": {"name": "r²SCAN", "program": "our DFT code", "known_error": "On compounds other than oxides and halides in our tests, it missed measured formation enthalpies by 0.06 eV per atom and volumes by 1.6% on average. Its competing phases and elements may have used one too. Put on one zero, their energies agreed within 0.13 meV per atom in nine of ten, but about one magnetic run in fifty ended in another state."}, "notes": ["A learned potential took the relaxation's first steps, and DFT finished it. No distortion of lower symmetry was looked for, except any that an order of spins or orbitals brings, so the crystal may be unstable against one.", "The values with spin–orbit coupling rest on a further run, with no atom moved. All the others leave it out. In our tests on six compounds, our DFT code and VASP differed by 0.01 eV per atom on average in the coupling's effect on the formation energy.", "The hull is built from a list of measured and predicted phases of these elements, in the same method. Most of those were relaxed by a learned potential and then loosely by DFT, which in a few left the potential's cell as it was.", "In our tests the cohesive energies of 22 transition metals missed by 0.4 eV per atom on average, and a compound carries its elements' errors in proportion.", "The states at the Fermi level are averaged over about 0.1 eV.", "A label such as Pt1 counts that element's sites, in the structure's order.", "The formation energy is relative to solid Hg, fcc Pt and trigonal Se."], "structure": {"cell": {"a": 7.433, "c": 5.399}, "sites": [["Hg", "2d", "1/3", "2/3", 0.3475], ["Pt", "1a", 0, 0, 0], ["Pt", "3e", 0.5, 0, 0], ["Se", "6i", 0.1723, 0.8277, 0.7639]], "relaxed_in": "r²SCAN", "before_relaxation": {"source": "a calculated one from the Materials Project", "space_group": "P-3m1", "cell": {"a": 7.424, "c": 5.445}, "sites": [["Hg", "2d", "1/3", "2/3", 0.3467], ["Pt", "1a", 0, 0, 0], ["Pt", "3e", 0.5, 0, 0], ["Se", "6i", 0.1721, 0.8279, 0.7652]]}}, "values": {"formation_energy_eV_per_atom": -0.431, "energy_above_hull_meV_per_atom": 0, "cohesive_energy_eV_per_atom": 3.67, "band_gap_eV": 0.0, "states_at_fermi_level_per_eV_per_atom": 0.12, "unenhanced_sommerfeld_coefficient_mJ_per_K2_per_mol_of_atoms": 0.27, "density_g_per_cm3": 10.64, "volume_Å3_per_atom": 21.53, "magnetic_order": "none", "formation_energy_with_spin_orbit_eV_per_atom": -0.416, "band_gap_with_spin_orbit_eV": 0.0, "states_at_fermi_level_with_spin_orbit_per_eV_per_atom": 0.12, "dimensions_of_bonding": 3, "is_polar": false, "nearest_neighbours_Å": {"Pt–Se": 2.47, "Hg–Pt": 2.85}, "neighbours": {"Hg": "3 Pt at 2.85 Å and 3 Se at 3.06 Å", "Pt1": "6 Se at 2.56 Å [PtSe₆ octahedron, angles 83 to 97°]", "Pt2": "4 Se at 2.47 Å and 2 Hg at 2.85 Å [PtSe₄ square, angles 87 to 93°]", "Se": "3 Pt (2 at 2.47 and 1 at 2.56 Å) and 1 Hg at 3.06 Å"}, "shortest_distances_of_other_pairs_Å": {"Pt–Pt": 3.72}, "lowest_mixture_of_other_formulas": [{"formula": "PtSe2", "space_group": "P-3m1", "share_of_atoms": 0.667, "formation_energy_eV_per_atom": -0.458, "structure_is_from": "the Materials Project"}, {"formula": "PtHg4", "space_group": "Im-3m", "share_of_atoms": 0.208, "formation_energy_eV_per_atom": -0.153, "structure_is_from": "the Materials Project"}, {"formula": "Pt5Se4", "space_group": "P2_1/c", "share_of_atoms": 0.125, "formation_energy_eV_per_atom": -0.375, "structure_is_from": "the Materials Project"}], "energy_above_that_mixture_meV_per_atom": -47}, "measured": ["The measured topological class is that of a topological crystalline insulator, coexisting with a weak topological phase, at about 6 K, by angle-resolved photoemission, on a single crystal (Cucchi et al., arXiv:1909.05051, 2019).", "The measured hardness is 1.66 GPa, a mean Vickers hardness, under 0.1 N, with twofold scatter, by micro-indentation, on five synthetic grains (Vymazalová et al., The Canadian Mineralogist, 2012).", "Measured: density 10.9 g/cm³ (jacutingaite, synthetic).", "Measured on HgPt2Se3 (C2/m): volume 23.82 Å³/atom (diffraction)."], "notes_on_the_results": {"notes": ["Through its 3 Se, Hg shares edges with 3 Pt, and corners with 3 Pt. Through its 6 Se, Pt1 shares edges with 6 Pt, and corners with 6 Hg. Through its 4 Se, Pt2 shares edges with 2 Hg and 2 Pt, and corners with 4 Pt (Pt–Se–Pt 98°).", "No other structure of this formula was found to lie lower.", "The relaxed crystal is itself among the listed phases, one from the Materials Project, and the Materials Project or the COD lists a sample in its space group.", "No lower state came from starting with parallel spins.", "It has no gap, as the valence and conduction bands overlap, by at least 0.49 eV.", "With spin–orbit coupling it has no gap, as the valence and conduction bands overlap by at least 0.40 eV. Without it there is none, as they overlap by at least 0.49 eV. The two overlaps come from different k-points, so a change in them needn't all be the coupling's."]}, "run_times": {"relaxation_and_ground_state": ["Our DFT code, r²SCAN single point, 5 runs (12 atoms): from 10 s (175 k-points, light settings) to 22 s (175 k-points, spin-polarised, light settings) on 4 vCPUs (AMD EPYC), summing to 86 s.", "Our DFT code, r²SCAN relaxation, 2 runs (12 atoms): 13 s (175 k-points, 6 steps) and 15 s (432 k-points, 3 steps) on 16 vCPUs (AMD EPYC).", "Our DFT code, r²SCAN single point with band energies, 2 runs (12 atoms, 243 k-points): 28 s (bands at 377 k-points) and 33 s (bands at 118 k-points) on 16 vCPUs (AMD EPYC).", "Our DFT code, r²SCAN single point with band energies (12 atoms, 243 k-points, bands at 14 k-points): 19 s on 4 vCPUs (AMD EPYC).", "Our DFT code, r²SCAN single point with density of states (12 atoms, 96 k-points, 768-point k-mesh for the density of states): 8 s on 16 vCPUs (AMD EPYC).", "Our DFT code, r²SCAN+SOC single point with density of states (12 atoms, 96 k-points, 768-point k-mesh for the density of states): 34 s on 16 vCPUs (AMD EPYC).", "Our DFT code, r²SCAN+SOC single point with band energies (12 atoms, 96 k-points, bands at 12 k-points): 21 s on 16 vCPUs (AMD EPYC).", "Together these used 48 vCPU-minutes."]}}